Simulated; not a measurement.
{"formula": "ScTiIrGa", "space_group": "P4mm", "property": "optical response and colour of a metal", "method": {"name": "r²SCAN", "program": "dft", "known_error": "In our tests on 21 metals, its reflectance near 633 nm missed the measured one by 4 percentage points in the median, but by 19 to 28 in copper, TiN and AuAl₂, and in an earlier test by 38 in VN."}, "notes": ["The spectrum is that of independent particles, without local fields or spin–orbit coupling. The free electrons' damping isn't calculated, but taken as 0.1 eV. The transitions between bands are smeared by 0.1 eV, and their lifetimes, which would smooth peaks and dips, are left out.", "A reflectance is a flat surface's at normal incidence, and the colour is that of its mirror reflection in daylight. They and ε are means over polarisations. The film is free-standing and has that mean ε, and the sunlight is AM1.5G. The sphere is far smaller than the wavelength, and a value for a range is a mean over photon energy. The dip is the lowest clear local minimum from 390 to 750 nm, and its place is only rough.", "The lowest plasmon is taken as the first energy at which ε₁ rises through zero with an ε₂ under 2, or under 5 if that zero is sharp. The strongest peak of energy loss can lie far higher. Over 8 eV ε₁ often grazes zero, so the plasmon can be many eV wide, and another zero could have counted. Its energy hasn't been tested against measurement."], "values": {"unscreened_plasma_energy_of_free_electrons_eV": 3.49, "least_unscreened_plasma_energy_over_polarisations_eV": 3.32, "polarisation_of_plasmon_and_onset": "none, as they are those of the mean ε", "lowest_plasmon_eV": 14.86, "interband_onset_eV": null, "reflectance_percent": {"450 nm": 49, "550 nm": 53, "633 nm": 52, "650 nm": 52}, "permittivity_at_633_nm": {"ε1": 5.1, "ε2": 22}, "dip_in_reflectance": {"wavelength_nm": 400, "reflectance_percent": 45}, "interband_ε2": {"0.5 eV": 48, "0.75 eV": 39, "1 eV": 30, "1.25 eV": 33, "1.5 eV": 29, "2 eV": 22, "3 eV": 14, "5 eV": 12}, "colour_CIELAB": {"L*": 78, "a*": -1, "b*": 4, "C*": 4}, "sunlight_absorbed_by_an_opaque_piece_percent": 45, "daylight_through_a_10_nm_film_percent": 21, "width_of_hyperbolic_range_eV": 0.0, "absorption_of_a_small_sphere_in_water_um2_per_um3": {"400 to 700 nm": 13, "700 to 1350 nm": 4.8}, "mean_interband_ε2_from_800_to_2500_nm": 35}, "structure": {"cell": {"a": 3.196, "c": 6.495}, "sites": [["Sc", "1a", 0, 0, 0], ["Ti", "1a", 0, 0, 0.4822], ["Ir", "1b", 0.5, 0.5, 0.2769], ["Ga", "1b", 0.5, 0.5, 0.7171]], "relaxed_in": "r²SCAN", "starting_structure": "a calculated one from the Alexandria database"}, "ground_state": {"method": "r²SCAN", "program": "dft", "energy_above_hull_meV_per_atom": 80, "magnetic_order": "none"}, "notes_on_the_results": {"notes": ["The free electrons' plasma energy is 3.49 eV (3.6 across c and 3.3 along c). The mean ε₁ first rises through zero at 0.75 eV, but with an ε₂ of 42 that is too damped to count as a plasmon. The lowest zero that is sharp, or has little loss, is the plasmon at 14.86 eV.", "Up to 8 eV, the mean ε₂ of the transitions between bands has a local peak of 18 at 4.4 eV. It is already over 1 at 0.3 eV, the lowest energy that is looked at, so no onset is given. A clear window, in which it stays under 1 just above the plasmon, is looked for only where the plasmon lies under 5 eV.", "The absorption of a small sphere of it in water has no strong, clear peak between 0.5 and 5 eV, but rises to 45 μm² per μm³ by 5 eV. The sphere's plasmon needs ε₁ near −3.5 and a small ε₂.", "From 3.47 eV to 3.75 eV, ε₁ is negative for one polarisation and positive for another, and that is the widest of several such stretches. But to count as hyperbolic it has to be larger in size than ε₂ in both, and no such range is 0.05 eV wide. Within that stretch it comes nearest at 3.56 eV, where ε is −1.4 + 17i across c and 3.2 + 10i along c."]}, "run_times": {"this_property": ["r²SCAN single point with independent-particle optics (4 atoms, 968 k-points, 484-point k-mesh for the optics, 64 bands, k·p interpolation between the k-points): 30 s on 4 vCPUs (AMD EPYC)."]}}